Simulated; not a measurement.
{"fragment": "MoCl5", "formula": "MoCl5", "covered_by": "B*, 18 in the cell, or 16.2 a nm²", "face": "Mo(321)", "about": "Part of a network of reactions for the thermal atomic layer deposition of Mo on itself. The slab was cut from the crystal at rev-vdW-DF2's lattice (a = 3.149 Å), and is 8.2 Å thick, with its lowest 45% of atoms held. It has narrow (110) terraces, between close-packed steps. In rev-vdW-DF2's tests of this slab with Cl, CO and an adatom, a finer k-mesh than the energies' moved an energy of adsorption by up to 0.02 eV (0.9%), a wider cell (where the site was the same) by 0.010 eV (0.5%), and more held layers by 0.007 eV (0.4%), where the percentages are of those energies' mean size.", "method": "Plane-wave PAW DFT in our DFT code. rev-vdW-DF2 made the structures and vibrations, from starts that learned potentials proposed, and r²SCAN+rVV10, optB88-vdW and RPBE are single points on those structures. optB88-vdW is close kin to rev-vdW-DF2, so their agreement shows little. RPBE has no dispersion, so it binds large fragments too weakly, to the slab and to each other. A star marks what is adsorbed. Energies are electronic, with no zero-point energy unless they say so. PET-MAD ran with D3 dispersion. The slab is Mo66, with its lowest 30 atoms held, in a cell of 1.11 nm² by 25 Å, with a dipole correction. Its k-mesh is 2×2 shifted for structures and 3×3 for energies, which are extrapolated from a Gaussian smearing of 0.2 eV. Each energy had a search for lower electronic states. rev-vdW-DF2's also tested for a magnet, and the other methods have spin only where it found one. In a bond or a structure the slab's atoms are marked (s) and the layer's (l), and z is from the slab's highest atom under the layer alone. Atoms count as bonded within 1.22 times the sum of their covalent radii plus 0.1 Å, and hollows of different stacking aren't told apart. Wavenumbers are with the slab held still, so by the reduced mass the stretch of a bond to one of its atoms is too low, by up to about half where that atom is much the lighter. The layer is held still too, so the stretch of a heavy atom's bond to one of its light atoms can be several times too low. The layer serves as the surface. Its atoms stay near their places in the lowest arrangement found in which all touch the slab, and none of the slab's moves by over about 1.8 Å. Each energy is taken against that layer alone. Whatever the equation names is added to the whole layer. Whether such a layer would form, or last at a process's temperature, isn't tested here.", "the_layer_alone_in_rev-vdW-DF2": {"copies_by_their_bonds": {"B to 3 Mo": 10, "B to 4 Mo": 6, "B to 5 Mo": 2}, "contacts_of_bonding_length_between_copies": {"B–B": 26}, "it_rebuilds_the_face": "It moves atoms of the slab by up to about 1.2 Å."}, "known_errors": ["Against 9 binding energies of H, O and small molecules on Ru, Rh and Ir, derived from measurements, the mean absolute error was 0.33 eV (29% of the mean size) in rev-vdW-DF2, 0.49 (43%) in r²SCAN+rVV10, 0.33 (29%) in optB88-vdW and 0.29 (25%) in RPBE. In rev-vdW-DF2, all of them were too strong. RPBE's error is mostly that of NH₃ and two alkanes, which it binds too weakly or not at all. In rev-vdW-DF2, 7 differences between them of over 0.2 eV (0.61 on average) were 25% off, and 100% had the right sign. So rev-vdW-DF2 missed our pass mark (0.2 eV and 25%, with differences under 50% off and 85% right in sign). Trends between faces are barely tested. No measured case had a halogen, a precursor or a large ligand, or was on Mo or a compound.", "In all 26 whole reactions that were checked against tabulated enthalpies (of metal halides, carbonyls and RuO₄), all four methods put the way from the gaseous precursor to the film too far uphill, by a mean 1.6 to 1.9 eV a molecule (47% to 57% of the mean size). Their spread doesn't show this error, and how it's shared among the steps is unknown.", "That check is of clean faces. Among spectators only two values were checked, water's binding among O on Ru and CO's barrier to burning among O on Rh (with 0.44 of a layer, against the measured 0.5), and the mean absolute error was 0.18 eV (20% of the mean size) in rev-vdW-DF2, 0.33 (37%) in r²SCAN+rVV10, 0.18 (21%) in optB88-vdW and 0.27 (30%) in RPBE. These are too few for a pass.", "A lower arrangement may exist. A fragment that is no step's reactant has seldom had such a start.", "Of 161 random states and tops on covered faces, a search twice as long from another seed found one lower by over 0.1 eV for 29 (18%), by 1.12 eV at most, and only a higher one for 25. It found one for 1 of the 2 that had none.", "In 14 random cases with no spin in the narrower cells, VASP's r²SCAN+rVV10 gave the saddles' heights over their two ends within 0.008 eV of this program's on average (1.0% of their mean size), and 0.04 eV at worst."], "search": "The learned potential PET-MAD relaxed 112 starts, and then 96 changes to the lowest. The starts brought the free molecule down onto the layer, and as that could bond its centre to the surface, 72 more were docked. Another learned potential relaxed the lowest again, with more starts. DFT relaxed 3 of the proposed structures.", "reaction": "MoCl5(g) → MoCl5*", "its_energy_eV": {"covered": {"rev-vdW-DF2": -4.24, "r²SCAN+rVV10": -4.28, "optB88-vdW": -4.15, "RPBE": -2.09, "range": "2.19 eV, 59% of their mean size (0.13 eV without RPBE)", "signs": "agree"}, "clean": {"rev-vdW-DF2": -7.03, "r²SCAN+rVV10": -7.63, "optB88-vdW": -6.9, "RPBE": -4.84}}, "rise_from_the_clean_face_eV": {"rev-vdW-DF2": 2.79, "r²SCAN+rVV10": 3.35, "optB88-vdW": 2.75, "RPBE": 2.75, "range": "0.60 eV, 21% of their mean size (0.60 eV without RPBE)", "signs": "agree"}, "in_rev-vdW-DF2": {"bonded": "Mo to 4 B and 2 Mo; Cl to 2 Mo (×2); Cl to 1 Mo; Cl to 1 B", "bonded_on_the_clean_face": "Mo to 4 Mo; Cl to 2 Mo (×4)", "bonds_to_the_slab_Å": {"Mo1–B(l)": [2.19, 2.31, 2.33, 2.82], "Mo1–Mo(s)": [3.04, 3.44], "Cl2–Mo(s)": [2.5, 2.66], "Cl3–Mo(s)": [2.45], "Cl4–B(l)": [1.91], "Cl6–Mo(s)": [2.45, 2.71]}, "own_bonds_Å": {"Mo1–Cl2": 2.57, "Mo1–Cl3": 2.61, "Mo1–Cl4": 2.6, "Mo1–Cl5": 2.36, "Mo1–Cl6": 2.71}, "bader_charge_e": -1.25, "bader_charges_e": {"Mo1": 1.29, "Cl2": -0.5, "Cl3": -0.48, "Cl4": -0.56, "Cl5": -0.5, "Cl6": -0.51}, "work_function_eV": {"the_layer_alone": 5.0, "with_it": 5.73}, "structure_Å": "Mo1 0.00 0.00 1.62; Cl2 2.49 0.62 1.72; Cl3 -2.49 -0.14 2.38; Cl4 -0.20 -2.42 2.54; Cl5 0.23 0.52 3.91; Cl6 0.02 2.71 1.64; Mo(s) 0.88 0.26 -1.28; Mo(s) 1.90 2.43 0.10; B(l) -1.27 0.52 -0.09; B(l) -0.87 -1.16 -0.21; B(l) 0.88 -1.45 0.05; B(l) -0.31 -2.63 0.65; Mo(s) 3.95 0.55 -0.50; Mo(s) -3.46 -0.44 0.15; Mo(s) -0.08 4.43 -0.45"}, "doubts": ["Some of these results are doubtful; see the notes after them."], "notes_on_the_results": {"doubts": ["On PET-MAD 23 of 112 starts of MoCl5* broke up, so it may split as it lands. Its state is only the lowest that stayed whole.", "In rev-vdW-DF2 2 of 6 starts of MoCl5* on the clean face didn't stay as they were. The lowest of those became MoCl* + 4 Cl*, 2.03 eV below the given state, which may be short-lived.", "On PET-MAD 99 of 112 starts of MoCl5* on the clean face broke up, so it may split as it lands. Its state is only the lowest that stayed whole."]}, "run_times": ["a search for a fragment's layers with the learned potential PET-MAD (92 atoms): 2,033 s on 16 vCPUs (AMD EPYC).", "anneals by molecular dynamics, and relaxations with a learned potential, and not DFT (84 atoms): 122 s on one shared H100.", "relaxations with a learned potential, and not DFT, 2 runs (84 to 90 atoms): 2 to 14 s each on one shared H100.", "rev-vdW-DF2 relaxation of a slab in our DFT code, 8 runs (84 to 90 atoms): 89 to 533 s each on 16 vCPUs (AMD EPYC, Intel Xeon).", "rev-vdW-DF2 single point on a slab in our DFT code, with a search for lower electronic states, 4 runs (84 to 90 atoms): 40 to 499 s each on 16 vCPUs (AMD EPYC, Intel Xeon).", "a search for a fragment's poses with the learned potential PET-MAD (90 atoms): 1,508 s on 16 vCPUs (Intel Xeon).", "r²SCAN+rVV10 single point on a slab in our DFT code, with a search for lower electronic states, 2 runs (84 to 90 atoms): 187 to 192 s each on 16 vCPUs (AMD EPYC).", "optB88-vdW single point on a slab in our DFT code, with a search for lower electronic states, 2 runs (84 to 90 atoms): 76 to 105 s each on 16 vCPUs (Intel Xeon).", "RPBE single point on a slab in our DFT code, with a search for lower electronic states, 2 runs (84 to 90 atoms): 61 to 75 s each on 16 vCPUs (Intel Xeon).", "rev-vdW-DF2 force constants of an adsorbate by finite differences in our DFT code (90 atoms): 601 s on 16 vCPUs (AMD EPYC)."]}